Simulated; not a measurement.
{"formula": "SrCuO2(O2)", "space_group": "P-1", "property": "dielectric response", "method": {"name": "r²SCAN finite displacements for the vibrations and the Born charges, by forces and Berry phases, and HSE06 perturbation theory for the electronic permittivity, at 0 K, in its magnetic order", "program": "dft", "known_error": "In our tests of this method on magnetic insulators in which HSE06 gave a value, most of them with a U, the electronic permittivity was typically 5% from the measured one (12 crystals, whose mean errors reached 10%), and the static one typically 7% (15, many measured at room temperature, whose mean errors reached 21%)."}, "notes": ["Perturbation theory here doesn't take r²SCAN with spin, so the electronic permittivity is HSE06's, on the same structure.", "The indices and the reflectance, at normal incidence, hold well below the gap and above the vibrations, and the polarisability is by Clausius and Mossotti's relation. A single permittivity is a mean over directions, and the single index and the reflectance follow from the mean electronic permittivity. The principal indices are listed lowest first, and the birefringence is their spread.", "Tensors have x along a and y in the plane of a and b, and a Born tensor is that of the atom at its site's listed position, with a row for each direction of the field. An element's sites are numbered in the structure's order.", "The listed frequencies are harmonic, at Γ and transverse, with each degenerate set given once. Stability away from Γ wasn't calculated.", "The remaining notes are on the crystal's structure and ground state.", "r²SCAN can choose the wrong magnetic order, or give one to a crystal that really has none."], "caution": "Some of these results are doubtful; see the notes after them.", "values": {"static_permittivity": 8.53, "electronic_permittivity": 4.3, "ionic_permittivity": 4.23, "refractive_index": 2.07, "principal_refractive_indices": [1.792, 1.981, 2.403], "birefringence": 0.611, "reflectance_below_the_gap": 0.122, "electronic_polarisability_Å3_per_formula_unit": 9.93, "static_permittivity_tensor": [[8.46, -0.18, 1.43], [-0.18, 7.74, -0.8], [1.43, -0.8, 9.39]], "electronic_permittivity_tensor": [[4.6, 0.04, 1.22], [0.04, 3.84, -0.31], [1.22, -0.31, 4.46]], "born_charges_e": [{"site": "Sr", "mean": 2.63, "tensor": [[2.57, 0.14, -0.08], [0.09, 2.81, -0.22], [-0.25, 0.06, 2.5]]}, {"site": "Cu", "mean": 1.56, "tensor": [[1.66, -0.01, 0.77], [0, 1.18, -0.4], [1.12, -0.35, 1.82]]}, {"site": "O1", "mean": -1.61, "tensor": [[-1.64, 0.01, -0.37], [-0.09, -1.44, -0.08], [-0.55, 0.06, -1.76]]}, {"site": "O2", "mean": -1.76, "tensor": [[-1.59, 0.28, -0.21], [0.31, -1.71, 0.76], [-0.05, 0.48, -1.98]]}, {"site": "O3", "mean": -0.61, "tensor": [[-1.33, 0.5, -0.44], [-0.29, -0.48, -0.05], [0.03, 0.02, -0.03]]}, {"site": "O4", "mean": -0.19, "tensor": [[0.33, -0.92, 0.34], [-0.03, -0.35, -0.01], [-0.3, -0.28, -0.56]]}], "infrared_active_frequencies_cm-1": [111, 116, 172, 178, 189, 268, 285, 318, 337, 377, 499, 579, 591, 669, 1125], "permittivity_that_each_adds": [0.89, 0.74, 0.84, 0.12, 0.35, 0.02, 0.21, 0.04, 0.25, 0.25, 0.01, 0.13, 0.12, 0.24, 0.03], "other_optical_frequencies_cm-1": [92, 99, 140, 149, 171, 207, 221, 232, 268, 298, 322, 375, 389, 508, 557, 600, 679, 1181], "highest_polar_longitudinal_frequency_cm-1": 1137}, "structure": {"cell": {"a": 4.476, "b": 5.661, "c": 6.469, "alpha": 76.23, "beta": 87.42, "gamma": 86}, "sites": [["Sr", "2i", 0.217, 0.0728, 0.2131], ["Cu", "2i", 0.1937, 0.3979, 0.655], ["O", "2i", 0.0692, 0.707, 0.5089], ["O", "2i", 0.269, 0.1007, 0.8158], ["O", "2i", 0.2882, 0.5942, 0.1216], ["O", "2i", 0.4896, 0.5389, 0.7782]], "relaxed_in": "r²SCAN", "starting_structure": "a calculated one from the Alexandria database"}, "ground_state": {"method": "r²SCAN", "program": "dft", "energy_above_hull_meV_per_atom": 91, "magnetic_order": "antiferromagnetic"}, "notes_on_the_results": {"notes": ["Of the 4.23 that the ions add to the mean permittivity, 0.89 comes from the vibration at 111 cm⁻¹ (kinetic energy 48% Sr, 37% O and 16% Cu), 0.84 from that at 172 cm⁻¹ (45% Sr, 42% O and 13% Cu) and 0.74 from that at 116 cm⁻¹ (46% Sr, 41% O and 13% Cu). The polar vibrations' mean frequency, weighted by what each adds and taken over inverse squares, is 154 cm⁻¹.", "The lowest optical vibration's kinetic energy is 48% Sr, 36% O and 16% Cu, and the highest one's 100% O.", "Where the gap without exact exchange is narrow or closed, as it is here, HSE06's electronic permittivity can be far off.", "The structure's symmetry forbids piezoelectricity.", "For comparison, the crystal was relaxed again and calculated wholly in PBEsol. Its volume there is 2.4% smaller. Its gap on the k-mesh is then 0.80 eV. That gives a mean electronic permittivity of 7.33 and a static one of 11.9, with the lowest vibration at 94 cm⁻¹. That relaxation, and any run in PBEsol with phonons or Berry phases, count in this record's times, but not in its values.", "The remaining notes are on the crystal's structure and ground state.", "Against the structure on which the magnetic orders were first compared, the lowest one's relaxation strains the crystal by up to 3.5% and shifts atoms by up to 0.12 Å.", "Where a spin is spread over several atoms, as here, the gap in r²SCAN was typically about half of HSE06's in our tests."]}, "run_times": {"this_property": ["r²SCAN finite-difference Γ-point phonons with their ground state (12 atoms, 144 k-points, spin-polarised): 8.5 min on 16 vCPUs (AMD EPYC).", "r²SCAN single point with Berry-phase polarisation, 37 runs (12 atoms, 378 k-points, spin-polarised): 30 to 41 s each on 16 vCPUs (AMD EPYC), summing to 21 min.", "HSE06 single point (12 atoms, 60 k-points, spin-polarised): 57 s on 16 vCPUs (AMD EPYC).", "HSE06 DFPT permittivity and Born charges with their ground state (12 atoms, 60 k-points, further k-points of its own for the field's response, spin-polarised): 5.2 min on 32 vCPUs (AMD EPYC).", "PBEsol single point, 3 runs (12 atoms): from 17 s (60 k-points, spin-polarised) to 20 s (288 k-points) on 4 vCPUs (AMD EPYC), summing to 55 s.", "PBEsol relaxation, 2 runs (12 atoms, 120 k-points, spin-polarised, 11 steps): 36 to 46 s each on 16 vCPUs (AMD EPYC).", "PBEsol single point with band energies (12 atoms, 144 k-points, bands at 365 k-points): 14 s on 16 vCPUs (AMD EPYC).", "PBEsol single point with band energies, 2 runs (12 atoms, 144 k-points): 19 s (bands at 30 k-points) and 21 s (bands at 39 k-points) on 4 vCPUs (AMD EPYC).", "PBEsol DFPT Γ-point phonons, permittivity and Born charges with their ground state (12 atoms, 144 k-points, further k-points of its own for the field's response): 45 s on 16 vCPUs (AMD EPYC).", "Together these used 12 vCPU-hours."]}}